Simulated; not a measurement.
{"material": "amorphous Hf₉₀La₁₀ oxide", "nominal_atomic_percent": {"Hf": 30.51, "La": 3.39, "O": 66.1}, "how_its_cells_were_made": "The learned potential PET-MAD-S 1.6 cooled 6 melts of about 100 atoms (starting temperature 4300 to 4500 K) at 94 to 99 K/ps, with its pressure corrected to DFT's, to 45% of their starting temperature, and then to 300 K in a few ps. VASP, in r²SCAN+rVV10 without spin, then relaxed each glass's atoms and volume at 0 K. Springs kept the hot anions from pairing. So fast a quench leaves more disorder than a real glass has, and the composition may really crystallise or unmix.", "cell": "Number 5 of 6. One cell's values scatter about the glass's.", "atoms_in_the_cell": {"Hf": 31, "La": 4, "O": 68}, "structure": {"method": "A learned potential's quench, last relaxed in r²SCAN+rVV10 by our DFT code.", "cubic_cell_side_angstrom": 10.931, "positions_angstrom": {"Hf": [[8.14, 7.24, 8.22], [1.14, 0.95, 0.69], [6.77, 9.83, 7.04], [3.39, 2.45, 3.69], [9.4, 1.23, 8.32], [9.57, 3.46, 4.01], [8.02, 6.96, 2.06], [6.31, 5.61, 10.62], [6.41, 1.83, 6.03], [6.47, 3.84, 3.01], [8.39, 6.77, 5.05], [6.33, 2.6, 8.93], [1.17, 4.73, 1.5], [1.18, 3.16, 9.38], [3.52, 5.86, 3.54], [8.41, 0.41, 4.18], [4.13, 3.16, 0.54], [5.83, 0.28, 1.37], [0.83, 10.09, 8.96], [8.88, 4.32, 7.31], [0.87, 1.82, 5.91], [2.42, 10.26, 3.71], [6.0, 8.71, 10.12], [9.23, 9.55, 10.91], [3.83, 0.28, 9.35], [3.29, 5.65, 9.29], [0.15, 6.86, 9.48], [3.77, 3.29, 6.81], [5.5, 8.94, 4.11], [10.69, 8.35, 3.32], [10.26, 9.44, 6.2]], "La": [[0.88, 5.49, 6.13], [9.06, 3.44, 0.14], [3.4, 8.39, 6.95], [2.77, 8.3, 0.62]], "O": [[10.19, 1.54, 4.33], [4.74, 4.26, 4.06], [9.43, 9.67, 4.18], [3.66, 9.4, 4.95], [2.36, 1.03, 2.32], [4.24, 1.99, 8.34], [4.42, 6.79, 10.56], [9.68, 10.29, 9.03], [9.16, 7.57, 9.94], [3.6, 5.23, 7.37], [5.68, 8.4, 6.1], [4.63, 7.37, 3.18], [2.52, 4.42, 10.71], [8.41, 3.24, 2.38], [8.04, 2.51, 7.31], [5.8, 3.45, 7.08], [2.75, 1.94, 10.47], [1.41, 9.13, 2.35], [7.21, 10.03, 0.25], [8.65, 0.04, 6.5], [2.32, 3.54, 5.17], [1.28, 5.13, 8.62], [8.07, 1.68, 9.78], [9.67, 6.57, 3.2], [10.32, 0.08, 0.85], [2.59, 10.42, 7.98], [6.57, 7.49, 0.74], [8.02, 5.4, 0.78], [10.41, 7.49, 5.29], [2.18, 10.46, 10.53], [0.18, 0.32, 7.02], [9.34, 4.99, 5.33], [0.48, 2.91, 0.54], [4.94, 4.17, 9.81], [2.28, 1.02, 4.78], [6.32, 0.75, 7.75], [7.32, 5.52, 3.59], [7.44, 0.41, 2.51], [5.56, 4.51, 1.34], [2.94, 3.83, 2.23], [7.6, 5.87, 6.77], [5.43, 1.64, 10.69], [4.96, 9.55, 8.45], [7.3, 8.04, 3.74], [9.37, 8.49, 1.7], [10.47, 3.27, 6.24], [5.04, 2.12, 2.31], [6.37, 6.89, 9.04], [0.41, 1.19, 9.47], [6.55, 10.77, 5.07], [0.39, 8.69, 10.46], [0.02, 5.62, 0.13], [8.39, 8.38, 6.51], [4.62, 9.98, 0.05], [1.88, 2.63, 7.54], [4.56, 1.99, 5.33], [7.47, 9.13, 8.77], [2.28, 7.41, 9.27], [7.56, 2.51, 4.56], [2.13, 6.38, 2.12], [9.88, 6.02, 7.99], [2.58, 6.58, 5.08], [7.51, 4.34, 9.31], [10.12, 3.28, 8.8], [0.25, 4.14, 3.16], [0.39, 8.49, 7.68], [0.9, 9.56, 4.84], [4.64, 10.22, 2.72]]}}, "density": {"method": "The volume that VASP's r²SCAN+rVV10 gave after the learned potential's quench.", "known_error": "It was 4% from the measured density (root mean square) in 45 oxide glasses and dense films.", "g_per_cm3": 9.12}, "thermal_conductivity": {"method": "Calculated by the harmonic theory of Allen and Feldman, in r²SCAN+rVV10 without spin, by our plane-wave PAW DFT code. That relaxed the cell's atoms again at its volume, to 0.003 eV/Å, and found its force constants by perturbation theory, at 500 eV and Γ. They were interpolated to 4×4×4 wavevectors, with the long-ranged forces of the Born charges. A mode's diffusivity sums its couplings to the others by the heat flux, and we gave that sum's delta function a Gaussian's standard deviation of 1.1 meV, which is four spacings of the lower half of the modes. The modes have Bose–Einstein statistics, and the structure is frozen at every temperature. Anharmonicity, the long free paths of sound waves, any electrons' heat and a film's interfaces are left out.", "known_error": "It usually reads low, and it failed its check on films. For about 55 bulk oxide glasses at room temperature, it gave a median 0.8 of the measured value, and 0.65 to 1.1 for eight in ten. About a quarter of those were measured as diffusivities, which we multiplied by our own heat capacities. For 19 oxide and nitride films the median was 0.8 too, but that range was 0.5 to 1.6, and it predicted the changes between one laboratory's films no better than assuming none. In–Zn and In–Ga–Zn oxides read 0.45 to 0.75, and no oxide of Hf or Zr could be checked. Other temperatures are nearly unchecked, and the cold values can be much lower still, as Si₃N₄'s was at 100 K.", "at_300_k_w_per_m_k": 0.847, "along_x_y_and_z_at_300_k_w_per_m_k": [0.871, 0.819, 0.851], "by_temperature_w_per_m_k": {"100 K": 0.406, "150 K": 0.567, "200 K": 0.691, "250 K": 0.782, "300 K": 0.847, "400 K": 0.928, "500 K": 0.972, "600 K": 0.999}}, "dielectric_response": {"method": "Perturbation theory in r²SCAN+rVV10 by our DFT code, on a shifted 2×2×2 mesh, with the ions' part from the harmonic modes at Γ. One soft mode can dominate that part in a cell.", "known_error": "These weren't themselves checked against measurements. In 356 oxide cells both constants were a median 2% above those of a method in VASP, whose static constant erred by about 25% against measured oxides. That one was 1.6 to 1.8 times too high for five of nine films with much La or Zr, and only 0.4 to 0.6 of the four highest measured constants, those of Nb₂O₅, SrTa₂O₆, LaLuO₃ and a bismuth borate.", "electronic_dielectric_constant": 4.38, "static_dielectric_constant": 19.8, "mean_born_charges_e": {"Hf": 4.92, "La": 4.3, "O": -2.5}}, "run_times": ["r²SCAN+rVV10 relaxation, perturbation theory with a field and Allen–Feldman sums in our DFT code (103 atoms): 1,020 s on 16 vCPUs (AMD EPYC)."]}